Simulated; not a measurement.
{"formula": "Na2CeAcTe4", "space_group": "P2/m", "property": "effective masses", "method": {"name": "r²SCAN+rVV10 without spin–orbit coupling or phonons, as the bare bands' conductivity masses, averaged over each edge's carriers at 300 K", "program": "The DFT code and BoltzTraP2 26.3.1"}, "notes": ["A carrier's mass is the harmonic mean over directions.", "The distance to the next band is the least at one k-point, among the states within 0.1 eV of the edge.", "Spin–orbit coupling on its heavy atoms can change the masses markedly.", "The moments are held in their order, which a real crystal may have lost at 300 K. Another order, even of nearly the same energy, can halve or double a heavy mass.", "Values are capped at 50 mₑ. A heavier mass is only rough, and the interpolation's noise can make it far too light.", "The remaining notes are on the crystal's structure and ground state.", "r²SCAN leaves the 4f electron of trivalent Ce at the Fermi level, which can make an insulator a metal. A partly filled 4f shell has several states in r²SCAN, and a calculation can end in one that is up to 0.1 eV per atom above the lowest.", "r²SCAN+rVV10 can choose the wrong magnetic order, or give one to a crystal that really has none."], "caution": "Some of these results are doubtful; see the notes after them.", "structure": {"cell": {"a": 7.892, "b": 4.663, "c": 8.082, "beta": 110.01}, "sites": [["Na", "1a", 0, 0, 0], ["Na", "1f", 0, 0.5, 0.5], ["Ce", "1e", 0.5, 0.5, 0], ["Ac", "1g", 0.5, 0, 0.5], ["Te", "2m", 0.2545, 0, 0.7597], ["Te", "2n", 0.249, 0.5, 0.2406]], "relaxed_in": "r²SCAN+rVV10", "starting_structure": "a calculated one from the Alexandria database"}, "values": {"electron_mass_mₑ": 24, "electron_masses_by_direction_mₑ": {"along b": 12, "at 5° from c": 35, "at 5° from the normal to the bc plane": "over 50"}, "electron_density_of_states_mass_mₑ": 15, "effective_density_of_conduction_states_at_300_K_per_cm3": 1.5e+21, "distance_to_the_next_conduction_band_of_its_spin_eV": 0.0, "hole_mass_mₑ": "over 50", "hole_masses_by_direction_mₑ": {"at 5° from a": "over 50", "at 5° from the normal to the ab plane": "over 50", "along b": "over 50"}, "hole_density_of_states_mass_mₑ": 26, "effective_density_of_valence_states_at_300_K_per_cm3": 3.3e+21, "distance_to_the_next_valence_band_of_its_spin_eV": 0.71}, "ground_state": {"method": "r²SCAN+rVV10", "program": "dft", "energy_above_hull_meV_per_atom": 4, "magnetic_order": "antiferromagnetic"}, "notes_on_the_results": {"notes": ["Electrons: 11.9 mₑ along b, 35.1 at 5° from c and 73 at 5° from the normal to the bc plane, with a harmonic mean of 23.8. Their density-of-states mass, with all bands and valleys, is 15.2 mₑ. At the edge's own wavevector, the next band of its spin lies 0.03 eV higher. Among the states within 0.1 eV of the edge, that vertical distance falls to zero.", "Holes: 3200 mₑ at 5° from a, 9200 at 5° from the normal to the ab plane and 18000 along b, with a harmonic mean of 6300. Their density-of-states mass, with all bands and valleys, is 25.6 mₑ. At the edge's own wavevector, the next band of its spin lies 0.87 eV lower. Among the states within 0.1 eV of the edge, that vertical distance falls to about 0.71 eV.", "The gap of these bands, 1.06 eV, is well under HSE06's, 2.15, so their edges may be other states than the real ones, or have other shapes.", "The conduction band may be cerium's 4f, which r²SCAN misplaces.", "The magnetic cell is twice as large as the crystal's primitive cell. That folds the bands, so the next band can be the same one, brought from another wavevector.", "The remaining notes are on the crystal's structure and ground state.", "Beside the open 4f shell of trivalent Ce, the gap in r²SCAN+rVV10 usually opens at the 4f levels, and one of this size was typically a third of HSE06's in our tests."], "on_the_method": {"known_error": "We have no test on magnets or on bands as narrow as its electrons' and holes', whose masses depend strongly on the functional, and whose real carriers often hop as small polarons."}}, "run_times": {"this_property": ["r²SCAN+rVV10 single point with band energies, 5 runs (16 atoms, 64 k-points, spin-polarised): from 3.1 min (bands at 40 k-points) to 8.2 min (bands at 320 k-points) on 16 vCPUs (Intel Xeon), summing to 31 min.", "BoltzTraP2, band interpolation and Boltzmann transport (16 atoms, 14 bands, 462 irreducible k-points): 7 s on 4 vCPUs (AMD EPYC).", "Together these used 8.4 vCPU-hours."]}}